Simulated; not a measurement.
{"fragment": "Mo(NH)Br3", "formula": "MoHNBr3", "face": "β-Mo₂N(001)", "about": "Part of a network of reactions for the thermal atomic layer deposition of Mo2N on itself. The slab was cut from the crystal at rev-vdW-DF2's lattice (a = 4.244, c = 7.987 Å), and is 10.3 Å thick, with its lowest 67% of atoms held and Mo and N outermost. In rev-vdW-DF2 it had the lowest surface energy of 12 endings with the film's own formula, of 8 low-index faces that aren't polar, each in its smallest cell. In rev-vdW-DF2's tests of this slab with Cl, CO and an adatom, a finer k-mesh than the energies' moved an energy of adsorption by up to 0.03 eV (1.3%), a wider cell (where the site was the same) by 0.01 eV (0.4%), and more held layers by 0.01 eV (0.6%), where the percentages are of those energies' mean size. In rev-vdW-DF2 3.5% of the bulk crystal's phonon modes are imaginary, down to 125i cm⁻¹, so it may distort, though this slab didn't. By that functional's static energies this ending would take up more N wherever the film is stable, so a lone fragment here binds to a face that would probably be partly covered. Vibrations are taken on a rigid slab, so by the reduced mass the stretch of a bond to one of its N, other than H's, can be a quarter or more too low. The film is taken to be this form of the crystal, though it may grow in another, or be amorphous.", "method": "Plane-wave PAW DFT. rev-vdW-DF2 made the structures and vibrations, from starts that learned potentials proposed, and r²SCAN+rVV10, optB88-vdW and RPBE are single points on those structures. optB88-vdW is close kin to rev-vdW-DF2, so their agreement shows little, and RPBE has no dispersion, so it binds large fragments too weakly. A star marks what is adsorbed. Each fragment is alone in its cell on a clean face, where a film that grows is crowded and rough. Energies are electronic, with no zero-point energy unless they say so. The slab is Mo72N36, with its lowest 72 atoms held, in a cell of 1.08 nm² by 25 Å, with a dipole correction. Its k-mesh is 2×2 shifted for structures and 3×3 shifted for energies, which are extrapolated from a Gaussian smearing of 0.2 eV. Each energy had a search for lower electronic states. rev-vdW-DF2's also tested for a magnet, and the other methods have spin only where it found one. Free molecules and solids were relaxed in rev-vdW-DF2 too, in cells and meshes of their own, and each method has one cutoff for them and the slab. Atoms count as bonded within 1.22 times the sum of their covalent radii plus 0.1 Å, and hollows of different stacking aren't told apart. Wavenumbers are with the slab held still, so by the reduced mass the stretch of a bond to one of its atoms is too low, by up to about half where that atom is much the lighter.", "search": "The learned potential PET-MAD relaxed 112 starts, which were made by docking it at random sites. It then tried 96 changes to the lowest. Another learned potential relaxed 144 more starts. DFT relaxed 2 of the proposed structures.", "known_errors": ["Against 9 binding energies of H, O and small molecules on Ru, Rh and Ir, derived from measurements, the mean absolute error was 0.33 eV (29% of the mean size) in rev-vdW-DF2, 0.49 (43%) in r²SCAN+rVV10, 0.33 (29%) in optB88-vdW and 0.29 (25%) in RPBE. In rev-vdW-DF2, all of them were too strong. RPBE's error is mostly that of NH₃ and two alkanes, which it binds too weakly or not at all. In rev-vdW-DF2, 7 differences between them of over 0.2 eV (0.61 on average) were 25% off, and 100% had the right sign. So rev-vdW-DF2 missed our pass mark (0.2 eV and 25%, with differences under 50% off and 85% right in sign). Trends between faces are barely tested. No measured case had a halogen, a precursor or a large ligand, or was on Mo or a compound.", "In all 26 whole reactions that were checked against tabulated enthalpies (of metal halides, carbonyls and RuO₄), all four methods put the way from the gaseous precursor to the film too far uphill, by a mean 1.6 to 1.9 eV a molecule (47% to 57% of the mean size). Their spread doesn't show this error, and how it's shared among the steps is unknown.", "A random 75 early fragments were searched again, about three times as hard and from another seed. In rev-vdW-DF2 that found a state over 0.1 eV lower (3% of a mean formation energy) in 6 of them, by at most 0.8 eV. The larger ones among them had had about 50 to 65 starts on PET-MAD, where later ones have 112."], "first_starts_that_became_something_else_on_PET-MAD": {"Mo(NH)Br2* + Br*": 25, "Mo(NH)Br* + 2 Br*": 15}, "formation_energy_eV": {"reaction": "Mo(solid) + 3 HBr(g) + NH3(g) → Mo(NH)Br3* + 2.5 H2(g)", "rev-vdW-DF2": -5.75, "r²SCAN+rVV10": -6.21, "optB88-vdW": -6.04, "RPBE": -3.82, "range": "2.39 eV, 44% of their mean size (0.46 eV without RPBE)", "signs": "agree"}, "in_rev-vdW-DF2": {"bonded": "Mo to 4 Mo; Br to 1 Mo (×3); N to 1 Mo", "bonds_to_the_slab_Å": {"Mo1–Mo(s)": [2.83, 2.88, 2.88, 2.99], "Br2–Mo(s)": [2.63], "Br3–Mo(s)": [2.63], "Br4–Mo(s)": [2.63], "N5–Mo(s)": [2.01]}, "own_bonds_Å": {"Mo1–Br2": 2.61, "Mo1–Br3": 2.65, "Mo1–Br4": 2.6, "Mo1–N5": 1.87, "N5–H6": 1.03}, "bader_charge_e": -1.19, "bader_charges_e": {"Mo1": 1.04, "Br2": -0.5, "Br3": -0.51, "Br4": -0.49, "N5": -1.11, "H6": 0.38}, "work_function_eV": {"clean": 4.15, "with_it": 4.21}, "d_band_centre_of_the_bonded_atoms_when_clean_eV": -0.3, "largest_move_of_a_slab_atom_Å": 0.14, "wavenumbers_cm-1": "51 60 63 99 101 107 127 131 155 161 208 209 230 474 481 685 748 3363", "poses_and_their_eV_above_it_on_the_structures_mesh": [["Mo to 4 Mo; Br to 1 Mo (×3); N to 1 Mo", 0.0], ["Mo to 4 Mo; Br to 1 Mo (×3); N to 1 Mo", 0.17]], "structure_Å": "Mo1 0.00 0.00 1.80; Br2 1.73 -1.86 2.37; Br3 -1.84 -1.82 2.35; Br4 -1.85 1.74 2.37; N5 1.33 1.31 1.79; H6 1.84 1.80 2.54; Mo(s) 1.41 1.40 -0.21; Mo(s) -1.55 -1.54 -0.24; Mo(s) 1.38 -1.54 -0.22; Mo(s) -1.52 1.39 -0.22"}, "doubts": ["Some of these results are doubtful; see the notes after them."], "notes_on_the_results": {"doubts": ["It had the program's warning on its electronic state: density in vacuum."]}, "run_times": ["a search for a fragment's poses with the learned potential PET-MAD (114 atoms): 861 s on 16 vCPUs (AMD EPYC).", "relaxations with a learned potential, and not DFT (114 atoms): 25 s on one shared H100.", "rev-vdW-DF2 relaxation of a slab, 3 runs (108 to 114 atoms): 56 to 222 s each on 16 vCPUs (AMD EPYC).", "rev-vdW-DF2 single point on a slab, with a search for lower electronic states, 3 runs (108 to 114 atoms): 35 to 1,364 s each on 16 vCPUs (AMD EPYC, Intel Xeon).", "r²SCAN+rVV10 single point on a slab, with a search for lower electronic states, 2 runs (108 to 114 atoms): 291 to 332 s each on 16 vCPUs (AMD EPYC, Intel Xeon).", "optB88-vdW single point on a slab, with a search for lower electronic states, 2 runs (108 to 114 atoms): 110 to 247 s each on 16 vCPUs (Intel Xeon).", "RPBE single point on a slab, with a search for lower electronic states, 2 runs (108 to 114 atoms): 180 to 195 s each on 16 vCPUs (Intel Xeon).", "rev-vdW-DF2 force constants of an adsorbate by finite differences in the DFT code (114 atoms): 867 s on 16 vCPUs (Intel Xeon)."]}